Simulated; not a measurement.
{"formula": "BaYMg2Au4", "space_group": "R-3m", "property": "Bader charges", "method": {"name": "r²SCAN, with Bader's analysis of the density", "program": "our DFT code", "known_error": "In our tests on over 100 crystals, our DFT code's and VASP's mean charges of an element differed by 0.01 e in the median, and by about 0.3 e at most, in perchlorates, where our DFT code's match a calculation with all the electrons."}, "notes": ["Sites are numbered by element in the order of the structure's list, and are given only where an element's atoms differ by 0.05 e or more.", "A Bader charge is not an oxidation state: in a salt it's usually smaller, and in an alloy it also counts how the atoms share the space.", "Our own script averages the atoms' charges, and gives any maximum of the density on a bond between two like atoms of a non-metal or metalloid to those atoms.", "Electrons between the atoms, as in an electride, count as an atom's unless the density has a maximum there.", "The values leave out spin–orbit coupling."], "values": {"mean_charges_e": {"Ba": 1.27, "Y": 1.78, "Mg": 1.53, "Au": -1.52}, "charges_of_unlike_sites_e": {"Au1": -1.56, "Au2": -1.49}, "mean_basin_volumes_Å3": {"Ba": 28.6, "Y": 15.5, "Mg": 7.2, "Au": 33.2}}, "structure": {"cell": {"a": 4.695, "c": 30.102}, "sites": [["Ba", "3a", 0, 0, 0], ["Y", "3b", 0, 0, 0.5], ["Mg", "6c", 0, 0, 0.2388], ["Au", "6c", 0, 0, 0.1168], ["Au", "6c", 0, 0, 0.4036]], "relaxed_in": "r²SCAN", "starting_structure": "a calculated one from the Alexandria database"}, "ground_state": {"method": "r²SCAN", "program": "our DFT code", "energy_above_hull_meV_per_atom": 49, "magnetic_order": "none"}, "run_times": {"this_property": ["Our DFT code, r²SCAN single point with Bader charges (8 atoms, 578 k-points): 22 s on 4 vCPUs (AMD EPYC)."]}}